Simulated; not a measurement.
{"formula": "Ba3GeN", "space_group": "C2/m", "property": "band gap under pressure", "method": {"name": "r²SCAN+rVV10, from cells of slightly less and more volume with the shape and atoms relaxed, at 0 K", "program": "dft", "known_error": "In our tests of r²SCAN on nine mostly stiff crystals without moments, the gap's dE/d ln V was on average 1.0 eV from the measured one and its dE/dP 7 meV per GPa, though a soft crystal's error per GPa can be many times that."}, "caution": "Some of these results are doubtful; see the notes after them.", "values": {"gap_slope_with_pressure_meV_per_GPa": 49.5, "gap_slope_with_log_volume_eV": -1.18, "least_direct_gap_slope_with_log_volume_eV": -0.45, "hydrostatic_bulk_modulus_GPa": 23.8}, "structure": {"cell": {"a": 7.248, "b": 12.422, "c": 7.729, "beta": 108.89}, "sites": [["Ba", "4i", 0.0616, 0, 0.7952], ["Ba", "8j", 0.1486, 0.2943, 0.7689], ["Ge", "4i", 0.3669, 0, 0.5761], ["N", "4g", 0, 0.1686, 0]], "relaxed_in": "r²SCAN+rVV10", "starting_structure": "a calculated one from the Alexandria database"}, "ground_state": {"method": "r²SCAN+rVV10", "program": "dft", "energy_above_hull_meV_per_atom": 72, "band_gap_eV": 0.29, "magnetic_order": "none"}, "notes_on_the_results": {"notes": ["With 1% less and more volume (steps of 0.01 in ln V), and the shape and atoms relaxed, the pressure changes by +0.24 and −0.24 GPa, which is a bulk modulus of 23.8 GPa. Each 1% of volume changes a by 0.43%, b by 0.24% and c by 0.06%, and the angles too.", "The r²SCAN+rVV10 gap changes by +13 meV when squeezed and by −11 meV when stretched, so dE/d ln V is −1.18 eV and dE/dP is 49.5 meV per GPa.", "The least direct gap changes by +5 meV when squeezed and by −4 meV when stretched, so its dE/d ln V is −0.45 eV and its dE/dP is 19.1 meV per GPa.", "A slope of under 1 eV in the volume is within the method's error, so even its sign is unsure.", "The remaining notes are on the crystal's structure and ground state.", "In r²SCAN+rVV10, a gap as narrow as this crystal's is often half the real one, or less."]}, "run_times": {"this_property": ["r²SCAN+rVV10 relaxation in a fixed cell, 9 runs (10 atoms, 135 k-points): from 6 s (1 step) to 35 s (4 steps) on 16 vCPUs, summing to 3.0 min.", "r²SCAN+rVV10 single point with band energies, 3 runs (10 atoms, 84 k-points, bands at 138 k-points): 19 to 22 s each on 16 vCPUs (Intel Xeon), summing to 61 s.", "Together these used 65 vCPU-minutes."]}}